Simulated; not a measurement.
{"series": "Ions by the loss of Me from RhMeFₙ, in the gas", "what_changes": "the number of F ligands, n", "about": "These values are gathered from the members' own records, and the series may have further members that aren't given here. A pair of members is compared in the methods that have both. The methods disagree on it if two put it in opposite orders, each by more than any stated margin, and it's otherwise too close to tell if one is within that margin. Signs are counted likewise. A percentage is null where the mean size is within the margin. Agreement between methods doesn't show that they're right.", "quantities": [{"quantity": "the threshold at 0 K of dissociative attachment, with the electron on what is lost, in eV", "methods_and_checks": ["A threshold is the least energy that an electron has to bring for the parts at rest, with no barrier or resonance calculated, and a negative one means that the step gives out energy. Single points in PySCF, in a triple-zeta basis with diffuse functions (quadruple zeta for CCSD(T)), on ωB97X-D3(BJ) structures, with a shared spin–orbit shift and, unless the value is vertical, zero-point energy. A member may never have been made. Each ion has the lowest form that any start reached. Other isomers weren't searched for, and may lie lower. Thresholds of attachment aren't checked against measurements."], "members": [{"member": "e⁻ + RhMe → Rh + CH3⁻", "note": "The singlet of RhMe lies too close to its triplet to be sure of its spin. The doublet of Rh lies too close to its quartet to be sure of its spin. Its own record has more doubts.", "ωB97M-V": 2.39, "PBE0-D3(BJ)": 2.4, "r²SCAN-D4": 2.45, "B2GP-PLYP-D3(BJ)": 2.37, "CCSD(T)": 2.31}, {"member": "e⁻ + RhMeF → RhF + CH3⁻", "note": "In r²SCAN-D4, RhF slid away from the electronic state that it started in.", "ωB97M-V": 2.04, "PBE0-D3(BJ)": 2.28, "r²SCAN-D4": 2.4, "B2GP-PLYP-D3(BJ)": 2.24, "CCSD(T)": 2.2}, {"member": "e⁻ + RhMeF2 → RhF2 + CH3⁻", "ωB97M-V": 1.67, "PBE0-D3(BJ)": 1.9, "r²SCAN-D4": 2.22, "B2GP-PLYP-D3(BJ)": 1.85, "CCSD(T)": 1.85}], "agreement": {"margin": 0.05, "all methods": {"on_each_member's_sign": {"agree": 3, "disagree": 0}, "on_each_pair's_order": {"agree": 2, "disagree": 0, "too_close_to_tell": 1}}, "PBE0-D3(BJ) against ωB97M-V": {"on_each_member's_sign": {"agree": 3, "disagree": 0}, "on_each_pair's_order": {"agree": 3, "disagree": 0}, "mean_difference": 0.16, "mean_absolute_difference_as_percent_of_the_mean_size": 7.9, "mean_absolute_difference_in_changes_between_members_as_percent_of_their_mean_size": 31.9}, "r²SCAN-D4 against ωB97M-V": {"on_each_member's_sign": {"agree": 3, "disagree": 0}, "on_each_pair's_order": {"agree": 2, "disagree": 0, "too_close_to_tell": 1}, "mean_difference": 0.323, "mean_absolute_difference_as_percent_of_the_mean_size": 15.9, "mean_absolute_difference_in_changes_between_members_as_percent_of_their_mean_size": 68.1}, "B2GP-PLYP-D3(BJ) against ωB97M-V": {"on_each_member's_sign": {"agree": 3, "disagree": 0}, "on_each_pair's_order": {"agree": 3, "disagree": 0}, "mean_difference": 0.12, "mean_absolute_difference_as_percent_of_the_mean_size": 6.6, "mean_absolute_difference_in_changes_between_members_as_percent_of_their_mean_size": 30.6}, "CCSD(T) against ωB97M-V": {"on_each_member's_sign": {"agree": 3, "disagree": 0}, "on_each_pair's_order": {"agree": 3, "disagree": 0}, "mean_difference": 0.0867, "mean_absolute_difference_as_percent_of_the_mean_size": 6.9, "mean_absolute_difference_in_changes_between_members_as_percent_of_their_mean_size": 36.1}}}, {"quantity": "the threshold at 0 K of dissociative ionisation, in eV", "methods_and_checks": ["A threshold is the least energy that an electron has to bring for the parts at rest, with no barrier or resonance calculated, and a negative one means that the step gives out energy. Single points in PySCF, in a triple-zeta basis with diffuse functions (quadruple zeta for CCSD(T)), on ωB97X-D3(BJ) structures, with a shared spin–orbit shift and, unless the value is vertical, zero-point energy. A member may never have been made. Each ion has the lowest form that any start reached. Other isomers weren't searched for, and may lie lower. The check that follows covers only the members that are marked as within it. On 16 measured thresholds of dissociative ionisation (of halomethanes, three hydrides and three carbonyls), ωB97M-V is off by a mean of 0.25 eV (2.1%), which passes the limit of 3% that was set beforehand, as do its trends."], "members": [{"member": "e⁻ + RhMe → Rh⁺ + CH3 + 2 e⁻", "note": "The singlet of RhMe lies too close to its triplet to be sure of its spin. One determinant may give only part of the spin–orbit lowering of the free Rh⁺, so thresholds that produce it may be too high.", "ωB97M-V": 9.55, "PBE0-D3(BJ)": 9.86, "r²SCAN-D4": 10.02, "B2GP-PLYP-D3(BJ)": 9.72, "CCSD(T)": 9.8}, {"member": "e⁻ + RhMeF → RhF⁺ + CH3 + 2 e⁻", "ωB97M-V": 11.26, "PBE0-D3(BJ)": 11.27, "r²SCAN-D4": 11.28, "B2GP-PLYP-D3(BJ)": 11.36, "CCSD(T)": 11.36}, {"member": "e⁻ + RhMeF2 → RhF2⁺ + CH3 + 2 e⁻", "ωB97M-V": 12.51, "PBE0-D3(BJ)": 12.51, "r²SCAN-D4": 12.58, "B2GP-PLYP-D3(BJ)": 12.57, "CCSD(T)": 12.72}], "agreement": {"margin": 0.05, "all methods": {"on_each_member's_sign": {"agree": 3, "disagree": 0}, "on_each_pair's_order": {"agree": 3, "disagree": 0}}, "PBE0-D3(BJ) against ωB97M-V": {"on_each_member's_sign": {"agree": 3, "disagree": 0}, "on_each_pair's_order": {"agree": 3, "disagree": 0}, "mean_difference": 0.107, "mean_absolute_difference_as_percent_of_the_mean_size": 1.0, "mean_absolute_difference_in_changes_between_members_as_percent_of_their_mean_size": 10.5}, "r²SCAN-D4 against ωB97M-V": {"on_each_member's_sign": {"agree": 3, "disagree": 0}, "on_each_pair's_order": {"agree": 3, "disagree": 0}, "mean_difference": 0.187, "mean_absolute_difference_as_percent_of_the_mean_size": 1.7, "mean_absolute_difference_in_changes_between_members_as_percent_of_their_mean_size": 15.2}, "B2GP-PLYP-D3(BJ) against ωB97M-V": {"on_each_member's_sign": {"agree": 3, "disagree": 0}, "on_each_pair's_order": {"agree": 3, "disagree": 0}, "mean_difference": 0.11, "mean_absolute_difference_as_percent_of_the_mean_size": 1.0, "mean_absolute_difference_in_changes_between_members_as_percent_of_their_mean_size": 3.7}, "CCSD(T) against ωB97M-V": {"on_each_member's_sign": {"agree": 3, "disagree": 0}, "on_each_pair's_order": {"agree": 3, "disagree": 0}, "mean_difference": 0.187, "mean_absolute_difference_as_percent_of_the_mean_size": 1.7, "mean_absolute_difference_in_changes_between_members_as_percent_of_their_mean_size": 5.1}}}, {"quantity": "the threshold at 0 K of dissociative attachment, with the electron on what remains, in eV", "methods_and_checks": ["A threshold is the least energy that an electron has to bring for the parts at rest, with no barrier or resonance calculated, and a negative one means that the step gives out energy. Single points in PySCF, in a triple-zeta basis with diffuse functions (quadruple zeta for CCSD(T)), on ωB97X-D3(BJ) structures, with a shared spin–orbit shift and, unless the value is vertical, zero-point energy. A member may never have been made. Each ion has the lowest form that any start reached. Other isomers weren't searched for, and may lie lower. Thresholds of attachment aren't checked against measurements."], "members": [{"member": "e⁻ + RhMe → Rh⁻ + CH3", "note": "The singlet of RhMe lies too close to its triplet to be sure of its spin. One determinant may give only part of the spin–orbit lowering of the free Rh⁻, so thresholds that produce it may be too high.", "ωB97M-V": 1.44, "PBE0-D3(BJ)": 1.42, "r²SCAN-D4": 1.31, "B2GP-PLYP-D3(BJ)": 1.35, "CCSD(T)": 1.23}, {"member": "e⁻ + RhMeF → RhF⁻ + CH3", "note": "The methods disagree on the spin of RhF⁻: the doublet is lower in ωB97M-V, by up to 0.05 eV. The relaxed RhF⁻ is taken as the quartet in every method. In r²SCAN-D4, RhF⁻ slid away from the electronic state that it started in.", "ωB97M-V": 1.01, "PBE0-D3(BJ)": 0.93, "r²SCAN-D4": 0.85, "B2GP-PLYP-D3(BJ)": 0.93, "CCSD(T)": 0.91}, {"member": "e⁻ + RhMeF2 → RhF2⁻ + CH3", "ωB97M-V": -0.78, "PBE0-D3(BJ)": -0.6, "r²SCAN-D4": -0.47, "B2GP-PLYP-D3(BJ)": -0.84, "CCSD(T)": -0.76}], "agreement": {"margin": 0.05, "all methods": {"on_each_member's_sign": {"agree": 3, "disagree": 0}, "on_each_pair's_order": {"agree": 3, "disagree": 0}}, "PBE0-D3(BJ) against ωB97M-V": {"on_each_member's_sign": {"agree": 3, "disagree": 0}, "on_each_pair's_order": {"agree": 3, "disagree": 0}, "mean_difference": 0.0267, "mean_absolute_difference_as_percent_of_the_mean_size": 8.7, "mean_absolute_difference_in_changes_between_members_as_percent_of_their_mean_size": 11.7}, "r²SCAN-D4 against ωB97M-V": {"on_each_member's_sign": {"agree": 3, "disagree": 0}, "on_each_pair's_order": {"agree": 3, "disagree": 0}, "mean_difference": 0.00667, "mean_absolute_difference_as_percent_of_the_mean_size": 18.6, "mean_absolute_difference_in_changes_between_members_as_percent_of_their_mean_size": 21.2}, "B2GP-PLYP-D3(BJ) against ωB97M-V": {"on_each_member's_sign": {"agree": 3, "disagree": 0}, "on_each_pair's_order": {"agree": 3, "disagree": 0}, "mean_difference": -0.0767, "mean_absolute_difference_as_percent_of_the_mean_size": 7.1, "mean_absolute_difference_in_changes_between_members_as_percent_of_their_mean_size": 1.4}, "CCSD(T) against ωB97M-V": {"on_each_member's_sign": {"agree": 3, "disagree": 0}, "on_each_pair's_order": {"agree": 3, "disagree": 0}, "mean_difference": -0.0967, "mean_absolute_difference_as_percent_of_the_mean_size": 10.2, "mean_absolute_difference_in_changes_between_members_as_percent_of_their_mean_size": 10.4}}}]}